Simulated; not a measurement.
{"formula": "Dy9Sb5O5", "space_group": "P4/n", "property": "electric field gradients and quadrupole couplings", "method": {"name": "r²SCAN", "program": "our DFT code", "known_error": "In our tests on 74 crystals, 83 quadrupole couplings of various elements lay typically 10% from the measured ones, and within 25% four times in five, though small ones can be far off."}, "notes": ["Spin–orbit coupling is left out, which can move the gradients at and beside Sb. In our tests it moved some heavy elements' by next to nothing, and Bi's in Bi₂Se₃ by over half.", "In our tests on five metals of lanthanides with 4f in the core, each relaxed in both codes, our DFT code's and VASP's gradients at atoms other than the lanthanide and Pt differed by up to a quarter, and small ones and their asymmetries by more.", "The remaining notes are on the crystal's structure and ground state.", "Dy is calculated as trivalent, with its 4f electrons held in the core, so their moment and levels are left out. Its PAW file is pslibrary's, regenerated with an added f projector that was set by agreement with VASP.", "The ground state's values with spin–orbit coupling are our DFT code's without it, plus the changes that VASP finds in r²SCAN, since our DFT code can't add it with our PAW files that hold 4f electrons in the core."], "caution": "Some of these results are doubtful; see the notes after them.", "values": {"sites": null}, "structure": {"origin_choice": 2, "cell": {"a": 9.821, "c": 8.834}, "sites": [["Dy", "2c", 0.25, 0.25, 0.1725], ["Dy", "8g", 0.0242, 0.1672, 0.5015], ["Dy", "8g", 0.0447, 0.6459, 0.1592], ["Sb", "2c", 0.25, 0.25, 0.8191], ["Sb", "8g", 0.0543, 0.6542, 0.8021], ["O", "2c", 0.25, 0.25, 0.4356], ["O", "8g", 0.0245, 0.6299, 0.4134]], "relaxed_in": "r²SCAN", "starting_structure": "a measured one from the Crystallography Open Database"}, "ground_state": {"method": "r²SCAN", "program": "our DFT code", "energy_above_hull_meV_per_atom": 0, "magnetic_order_without_4f_moments": "none"}, "notes_on_the_results": {"notes": ["The gradients are for atoms at rest. Vzz is the tensor's principal value of largest size, in 10²¹ V/m², and η its asymmetry. C_Q is the size of eQVzz/h, for ¹²¹Sb, which has spin 5/2 and Q = −543 mb (Stone, IAEA, INDC(NDS)-0833, 2021). A site's number counts its element's sites in the structure's order. None is given as a value, since a gradient at Sb didn't settle.", "The gradient at Sb1 didn't settle, since its Vzz of about −0.26 changes by 0.18 on a coarser mesh of k-points.", "At Sb2, Vzz = +3.02 at 82° to its shortest bond (to Dy) and η = 0.44, so ¹²¹Sb has C_Q = 39.6 MHz and its highest NQR line at 11.5 MHz. A coarser mesh of k-points changes it by 6%.", "By Löwdin's projections, Sb2's p orbital along the axis of Vzz holds 1.32 electrons, and the two across it 1.35 each on average. These counts move charge from anions to cations, so they compare only between sites with like neighbours, and to about 0.03 electron. In our tests an imbalance of under 0.2 electron followed the gradient poorly.", "Vzz at other sites: Dy1 −14.4, Dy2 −29.4, Dy3 −13.9, O1 −2.59, O2 +1.23. Vzz at Dy is unsure, since the 4f electrons are frozen as a round shell, which leaves out their own gradient.", "At another element's site that isn't called unsure, a coarser mesh of k-points may change the gradient by up to a quarter, or by 0.04 × 10²¹ V/m² where it is small."]}, "run_times": {"this_property": ["Our DFT code, r²SCAN single point with electric field gradients, 2 runs (38 atoms): 27 s (72 k-points) and 52 s (128 k-points) on 16 vCPUs.", "Our DFT code, r²SCAN single point (38 atoms, 108 k-points): 42 s on 16 vCPUs (AMD EPYC).", "Together these used 32 vCPU-minutes."]}}